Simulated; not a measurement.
{"formula": "YZrMo4", "space_group": "F-43m", "property": "Bader charges", "method": {"name": "r²SCAN, with Bader's analysis of the density", "program": "our DFT code", "known_error": "In our tests on over 100 crystals, our DFT code's and VASP's mean charges of an element differed by 0.01 e in the median, and by about 0.3 e at most, in perchlorates, where our DFT code's match a calculation with all the electrons."}, "notes": ["A Bader charge is not an oxidation state: in a salt it's usually smaller, and in an alloy it also counts how the atoms share the space.", "Our own script averages the atoms' charges, and gives any maximum of the density on a bond between two like atoms of a non-metal or metalloid to those atoms.", "Electrons between the atoms, as in an electride, count as an atom's unless the density has a maximum there."], "structure": {"cell": {"a": 7.69}, "sites": [["Y", "4a", 0, 0, 0], ["Zr", "4c", 0.25, 0.25, 0.25], ["Mo", "16e", 0.6251, 0.6251, 0.6251]], "relaxed_in": "r²SCAN", "starting_structure": "a calculated one from the Alexandria database"}, "values": {"mean_charges_e": {"Y": 1.51, "Zr": 1.33, "Mo": -0.71}, "mean_basin_volumes_Å3": {"Y": 14.6, "Zr": 15.9, "Mo": 20.8}}, "ground_state": {"method": "r²SCAN", "program": "our DFT code", "energy_above_hull_meV_per_atom": 94, "magnetic_order": "none"}, "run_times": {"this_property": ["Our DFT code, r²SCAN single point with Bader charges (6 atoms, 9×9×9 k-mesh): 8 s on 4 vCPUs (AMD EPYC)."]}}